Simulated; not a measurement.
{"title": "First ligand exchange, on hydroxylated monoclinic HfO₂(-111), with 2.3 terminal OH and 2.3 bridging OH per nm²: Zr(NMe₂)₄ binds at O–H and loses NMe₂ as HNMe₂", "sort": "first ligand exchange", "process": "Steps of this sort occur in a precursor's half-cycle of atomic layer deposition. These molecules and this surface are one of many combinations that were calculated for comparison, and need not be a working process.", "equation": "O–H* + Zr(NMe₂)₄ → O–Zr(NMe₂)₃* + HNMe₂", "notation": "A star marks what is bound to the surface. NMe₂ is dimethylamido.", "surface": "hydroxylated monoclinic HfO₂(-111), with 2.3 terminal OH and 2.3 bridging OH per nm²", "molecules": ["Zr(NMe₂)₄, tetrakis(dimethylamido)zirconium (TDMAZ)", "HNMe₂, dimethylamine"], "series": [{"series": "on several surfaces: Zr(NMe₂)₄ binds at X–H and loses NMe₂ as HNMe₂", "what_changes": "the surface", "here": "hydroxylated monoclinic HfO₂(-111), with 2.3 terminal OH and 2.3 bridging OH per nm²"}, {"series": "on hydroxylated monoclinic HfO₂(-111), with 2.3 terminal OH and 2.3 bridging OH per nm²: M(NMe₂)₄ binds at O–H and loses NMe₂ as HNMe₂", "what_changes": "the central atom M", "here": "Zr"}, {"series": "on hydroxylated monoclinic HfO₂(-111), with 2.3 terminal OH and 2.3 bridging OH per nm²: ZrL₄ binds at O–H and loses L as HL", "what_changes": "the ligand L", "here": "NMe₂"}, {"series": "on hydroxylated monoclinic HfO₂(-111), with 2.3 terminal OH and 2.3 bridging OH per nm²: a precursor of Zr binds at O–H and loses NMe₂ as HNMe₂", "what_changes": "the rest of the precursor", "here": "Zr(NMe₂)₄"}, {"series": "on hydroxylated monoclinic HfO₂(-111), with 2.3 terminal OH and 2.3 bridging OH per nm²: Zr(NMe₂)₄ loses one NMe₂ after another, the first as it arrives from the gas", "what_changes": "the number of ligands already lost", "here": 0}], "method": {"slab": "The slab was cut from the bulk crystal, with 3 trilayers, of which the lowest is held. Water was split on it, at places that were sought with the learned potential PET-MAD and ranked in r²SCAN+rVV10. Its back has the same ending, which is held too. The cell has r²SCAN+rVV10's own lattice constants. A terminal OH can lean over to bridge two Hf at almost no change of energy, so an adsorbate can move it. On the like face of ZrO₂ every OH is bridging. For this record DFT relaxed all but the 45 held atoms of the slab's 126 (Hf₃₆H₁₂O₇₈), in a periodic cell of 11.87 by 12.09 Å at 114° (1.31 nm²) that is 27.5 Å high.", "dft": "Plane-wave PAW DFT in our DFT code, with a cutoff of 540 eV (around which the plane waves fade out), the Γ point alone, Gaussian smearing of 0.01 eV and a dipole correction. Each gas is one molecule in a box, at the same cutoff. Structures were converged on r²SCAN+rVV10's own forces, to 0.03 eV/Å unless a doubt says otherwise, by our optimiser, in which a learned potential only chooses the next point. Each energy is then a single point with a search for lower electronic states, magnetic ones included. The values in HSE06-D3(BJ), rev-vdW-DF2, RPBE and ωB97M-V are such single points on r²SCAN+rVV10's structures, and not those methods' own minima or saddles. RPBE has no dispersion term, so can put a state that dispersion binds, as it does a large adsorbed molecule, far too high.", "search": "Paths were searched with the potential PET-MAD (PET-MAD-S 1.6, learned from r²SCAN without spin), with D3(BJ) added. From 26 choices of reacting atoms it relaxed 210 poses with the bonds half made, tried to climb from 32 of them to saddles, and drove the bonds from 20 other starts, and found 40 paths, repeats included. The choices were of these sorts: at an OH bonded to one Hf, with that group's own hydrogen; at an OH bonded to two Hf, with that group's own hydrogen; at an OH bonded to two Hf, with the proton of a neighbour, an OH bonded to one Hf; at an OH bonded to one Hf, with the proton of a neighbour, an OH bonded to two Hf; at an O atom bonded to three Hf, with the proton of a neighbour, an OH bonded to two Hf; at an O atom bonded to three Hf, with the proton of a neighbour, an OH bonded to one Hf; at an OH bonded to one Hf, with that group's own hydrogen, from a start that also touches an O atom bonded to three Hf; at an OH bonded to two Hf, with that group's own hydrogen, from a start that also touches an OH bonded to one Hf; and 2 more. A second learned potential made 192 further searches for saddles and relaxed 200 poses of the adsorbed gas. 8 of the lowest paths were then tried in DFT. Each saddle has a negative curvature in DFT, and was followed down on both sides. A lower path, or another reaction altogether, may exist. Any barrier between the gas and the path's start wasn't searched for in DFT.", "zero_point_terms": "They are harmonic, from the vibrations of 20 atoms at and around the reacting bonds, with all the others held. Each is for r²SCAN+rVV10's own states, and needn't suit a method whose value is between others. None is given for a value whose free molecule isn't wholly among those atoms.", "warnings": "The optimiser's points go through the program's interface for dynamics, which can warn of a trajectory's energy whenever the search jumps to an unrelated structure. A real change of electronic state at a given structure shows against its single point, and is then listed as a doubt."}, "known_errors": ["This sort of step missed our check against measurements. Against 4 measured apparent activation energies, of silanes with silica's OH and of water with Al–CH₃, with zero-point terms added, r²SCAN+rVV10 was off by 0.27 eV on average (31% of their mean size), and too low in 2. On the same structures the error was 0.26 eV (30%) in HSE06-D3(BJ), 0.28 eV (33%) in rev-vdW-DF2, 0.48 eV (56%) in RPBE. Of 5 differences over 0.3 eV between those cases, r²SCAN+rVV10 had the right sign in 3, and was off by 0.45 eV (55%) on average. One reference was measured in supercritical CO₂, and one is our slope through two measured rates. No barrier of a metal precursor, or on a nitride, was checked. As a rough test of energies, one molecule's ligand exchanges in r²SCAN+rVV10 released this share of a whole cycle's measured heat, which includes the film's condensation: 72% for Al₂O₃.", "In 97 random steps of this kind, searched with one potential, a second search with twice the tries found a path more than 0.1 eV lower, or one with no barrier, in 16, where barriers averaged 0.9 eV. Three slower ones hadn't ended, and neither search can find a mechanism that wasn't among its routes.", "On our structures, mostly of non-metals, VASP's single points repeated 133 of r²SCAN+rVV10's barriers to 0.008 eV on average (1% of their mean size), and 159 reaction energies to 0.012 eV (1%). A finer k-mesh moved such values by under 0.01 eV on average (under 1%), and by 0.17 eV at most.", "Energies are electronic ones, extrapolated to no smearing, with no zero-point, thermal or entropy terms and no spin–orbit coupling. They hold for this slab and coverage, and the slab's size wasn't varied for this case."], "doubts": ["Some of these results are doubtful; see the notes after them."], "reacting_bonds": {"site_and_mechanism": "at an OH bonded to one Hf, with the proton of a neighbour, an OH bonded to two Hf", "bonds_to_form": ["H118–N138", "Zr127–O121"], "bonds_to_break": ["O115–H118"], "pairs_that_the_search_drew_together": ["H124–O115"], "bonds_free_to_break_or_stay": ["Zr127–N138", "O121–H124"]}, "outcome": "One saddle was found on the path.", "values": [{"quantity": "barrier", "definition": "The energy of the saddle less that of the path's start.", "eV": {"r²SCAN+rVV10": 0.04, "HSE06-D3(BJ)": 0.06, "rev-vdW-DF2": 0.03, "RPBE": 0.05, "ωB97M-V": 0.11}, "agreement": "The slab's 4 methods with dispersion span 0.08 eV.", "zero_point_term_to_add_eV": {"r²SCAN+rVV10": -0.08}}, {"quantity": "saddle's energy from the gas", "definition": "The energy of the saddle less that of the reactants apart. It's negative where the saddle lies below the gas's level.", "eV": {"r²SCAN+rVV10": -3.18, "HSE06-D3(BJ)": -3.18, "rev-vdW-DF2": -2.48, "RPBE": 0.89, "ωB97M-V": -3.3}, "agreement": "The slab's 4 methods with dispersion agree on the sign, and span 0.82 eV, or 26% of r²SCAN+rVV10's value. RPBE, without dispersion, has the opposite sign to r²SCAN+rVV10."}, {"quantity": "reverse barrier", "definition": "The energy of the saddle less that of the path's end.", "eV": {"r²SCAN+rVV10": 0.35, "HSE06-D3(BJ)": 0.37, "rev-vdW-DF2": 0.36, "RPBE": 0.49, "ωB97M-V": 0.42}, "agreement": "The slab's 4 methods with dispersion span 0.07 eV, or 20% of r²SCAN+rVV10's value.", "zero_point_term_to_add_eV": {"r²SCAN+rVV10": -0.16}}, {"quantity": "largest rise", "definition": "Each method's own largest rise from one state to a later one, between the reactants and the products, among the states that it calculated. In r²SCAN+rVV10 it's from the path's start to the saddle.", "eV": {"r²SCAN+rVV10": 0.04, "HSE06-D3(BJ)": 0.06, "rev-vdW-DF2": 0.03, "RPBE": 0.89, "ωB97M-V": 0.11}, "agreement": "The slab's 4 methods with dispersion span 0.08 eV.", "zero_point_term_to_add_eV": {"r²SCAN+rVV10": -0.08}}, {"quantity": "adsorption energy", "definition": "The energy of the path's start less that of the reactants apart. It's negative where the gas binds, before it reacts. Only places near the reacting sites were searched.", "eV": {"r²SCAN+rVV10": -3.22, "HSE06-D3(BJ)": -3.23, "rev-vdW-DF2": -2.51, "RPBE": 0.83, "ωB97M-V": -3.41}, "agreement": "The slab's 4 methods with dispersion agree on the sign, and span 0.90 eV, or 28% of r²SCAN+rVV10's value. RPBE, without dispersion, has the opposite sign to r²SCAN+rVV10."}, {"quantity": "reaction energy", "definition": "The energy of the products apart less that of the reactants apart. It's negative where the step releases energy. The surface after was relaxed from this path's end, and may not be in its lowest form.", "eV": {"r²SCAN+rVV10": -3.56, "HSE06-D3(BJ)": -3.72, "rev-vdW-DF2": -3.0, "RPBE": -0.91, "ωB97M-V": -3.75}, "agreement": "The slab's 4 methods with dispersion agree on the sign, and span 0.75 eV, or 21% of r²SCAN+rVV10's value. RPBE, without dispersion, has the same sign as r²SCAN+rVV10."}, {"quantity": "reaction energy before anything leaves", "definition": "The energy of the path's end less that of the reactants apart.", "eV": {"r²SCAN+rVV10": -3.52, "HSE06-D3(BJ)": -3.55, "rev-vdW-DF2": -2.84, "RPBE": 0.39, "ωB97M-V": -3.72}, "agreement": "The slab's 4 methods with dispersion agree on the sign, and span 0.88 eV, or 25% of r²SCAN+rVV10's value. RPBE, without dispersion, has the opposite sign to r²SCAN+rVV10."}, {"quantity": "desorption energy of what leaves", "definition": "The energy of the products apart less that of the path's end. It includes the surface's relaxation afterwards, and no barrier to it was searched for.", "eV": {"r²SCAN+rVV10": -0.03, "HSE06-D3(BJ)": -0.17, "rev-vdW-DF2": -0.16, "RPBE": -1.3, "ωB97M-V": -0.03}, "agreement": "The slab's 4 methods with dispersion agree on the sign, and span 0.14 eV.", "zero_point_term_to_add_eV": {"r²SCAN+rVV10": -0.08}}], "notes": ["A separate search over sites and conformers found no product of this equation alone that lies more than 0.05 eV below this path's.", "DFT's first path had no barrier, and ended on the surface, before anything left, at -2.05 eV from the reactants apart in r²SCAN+rVV10. It then tried the proposed paths whose products the potential put lower. This record gives the second path. The first's last energy is -2.65 eV.", "No rate is given, since the barrier or the vibrations that were calculated don't support one."], "states": {"about": "All of these are r²SCAN+rVV10's, unless a key names another method. An atom's number is its place in the cell, and a bonded neighbour is any atom within about 1.3 times the sum of the covalent radii, which at a saddle can be a mere contact. Energies count from the surface before the step, with any arriving gas far away. An imaginary wavenumber is from DFT's curvature along a direction that the optimiser's model gave, so its size is a lower limit. Stiff vibrations are the harmonic ones above 1300 cm⁻¹, of the atoms around the reacting bonds alone. A slab's gap and edges are those of the whole thin slab at its k-points, surface states and underside included, so they aren't the material's own. Where a molecule has no bound empty level, its LUMO is a state of its box. The dipole is the whole cell's, and is positive where its positive end is on top.", "in_order": [{"state": "the surface before the step", "is": "a minimum", "lengths_Å": {"O115–H118": 0.99, "H124–O115": 3.28, "O121–H124": 0.96}, "stiff_vibrations_per_cm": [3170, 3842], "bonded_neighbours_Å": {"O115": "H118 0.99, Hf108 2.12, Hf92 2.17", "H118": "O115 0.99", "O121": "H124 0.96, Hf97 2.03", "H124": "O121 0.96"}, "bader_charges_e": {"O115": -1.32, "H118": 0.63, "O121": -1.25, "H124": 0.57}, "gap_eV": {"r²SCAN+rVV10": 4.86, "HSE06-D3(BJ)": 5.98}, "band_edges_from_the_vacuum_eV": {"r²SCAN+rVV10": {"highest_filled": -7.01, "lowest_empty": -2.15}, "HSE06-D3(BJ)": {"highest_filled": -7.74, "lowest_empty": -1.76}}, "dipole_e_Å": 0.01}, {"state": "the arriving gas", "is": "a molecule of ZrC₈H₂₄N₄", "lengths_Å": {"Zr127–N138": 2.06}, "bonded_neighbours_Å": {"Zr127": "N156 2.06, N138 2.06, N147 2.06, N129 2.06", "N138": "C137 1.44, C139 1.45, Zr127 2.06"}, "bader_charges_e": {"Zr127": 2.36, "N138": -1.26}, "homo_lumo_gap_eV": {"r²SCAN+rVV10": 4.14, "HSE06-D3(BJ)": 4.75}}, {"state": "the path's start", "is": "a minimum", "energy_eV": -3.22, "lengths_Å": {"H118–N138": 1.74, "Zr127–O121": 2.17, "O115–H118": 1.01, "H124–O115": 4.56, "Zr127–N138": 2.22, "O121–H124": 0.96}, "bonded_neighbours_Å": {"O115": "H118 1.01, Hf108 2.13, Hf92 2.13", "H118": "O115 1.01", "O121": "H124 0.96, Hf97 2.12, Zr127 2.17", "H124": "O121 0.96", "Zr127": "N129 2.07, N138 2.22, N156 2.27, N147 2.35, O121 2.17, O109 2.27, C155 2.74, C130 2.78", "N138": "C137 1.45, C139 1.47, Zr127 2.22"}, "bader_charges_e": {"O115": -1.32, "H118": 0.6, "O121": -1.28, "H124": 0.59, "Zr127": 2.48, "N138": -1.21, "sum over the atoms from the gas": 0.11}, "gap_eV": {"r²SCAN+rVV10": 3.17, "HSE06-D3(BJ)": 4.09}, "dipole_e_Å": 0.52, "other_bonds_since_the_reactants": "Hf100–N156, Hf107–N147 and O109–Zr127 formed"}, {"state": "the saddle", "is": "a saddle", "energy_eV": -3.18, "lengths_Å": {"H118–N138": 1.41, "Zr127–O121": 2.15, "O115–H118": 1.14, "H124–O115": 4.45, "Zr127–N138": 2.32, "O121–H124": 0.96}, "angles_deg": {"O115–H118–N138": 167, "Zr127–N138–H118": 116, "N138–Zr127–O121": 76, "H124–O121–Zr127": 131}, "imaginary_wavenumber_per_cm": 467, "bonded_neighbours_Å": {"O115": "H118 1.14, Hf92 2.09, Hf108 2.09", "H118": "O115 1.14", "O121": "H124 0.96, Hf97 2.13, Zr127 2.15", "H124": "O121 0.96", "Zr127": "N129 2.07, N156 2.25, N138 2.32, N147 2.34, O121 2.15, O109 2.23, C155 2.70, C130 2.76", "N138": "C137 1.46, C139 1.47, Zr127 2.32"}, "bader_charges_e": {"O115": -1.31, "H118": 0.57, "O121": -1.28, "H124": 0.59, "Zr127": 2.49, "N138": -1.19}, "gap_eV": {"r²SCAN+rVV10": 3.47, "HSE06-D3(BJ)": 4.39}, "dipole_e_Å": 0.65, "other_bonds_since_the_reactants": "Hf100–N156, Hf107–N147 and O109–Zr127 formed"}, {"state": "the path's end", "is": "a minimum", "energy_eV": -3.52, "lengths_Å": {"H118–N138": 1.04, "Zr127–O121": 2.11, "O115–H118": 1.77, "H124–O115": 4.37, "Zr127–N138": 2.49, "O121–H124": 0.96}, "bonded_neighbours_Å": {"O115": "Hf92 2.01, Hf108 2.01", "H118": "N138 1.04", "O121": "H124 0.96, Zr127 2.11, Hf97 2.16", "H124": "O121 0.96", "Zr127": "N129 2.08, N156 2.23, N147 2.29, N138 2.49, O121 2.11, O109 2.20, C155 2.65, C130 2.77", "N138": "H118 1.04, C139 1.47, C137 1.48, Zr127 2.49"}, "bader_charges_e": {"O115": -1.29, "H118": 0.46, "O121": -1.28, "H124": 0.59, "Zr127": 2.5, "N138": -1.13}, "gap_eV": {"r²SCAN+rVV10": 3.64, "HSE06-D3(BJ)": 4.6}, "dipole_e_Å": 0.92, "other_bonds_since_the_reactants": "Hf100–N156, Hf107–N147 and O109–Zr127 formed"}, {"state": "the surface after the step", "is": "a minimum", "lengths_Å": {"Zr127–O121": 1.93, "H124–O115": 0.98, "O121–H124": 1.89}, "stiff_vibrations_per_cm": [3463], "bonded_neighbours_Å": {"O115": "H124 0.98, Hf108 2.15, Hf92 2.20", "O121": "Zr127 1.93, Hf97 2.06", "H124": "O115 0.98", "Zr127": "O121 1.93, O109 2.22, N129 2.08, N156 2.20, N147 2.22, C155 2.68, C146 2.86"}, "bader_charges_e": {"O115": -1.31, "O121": -1.27, "H124": 0.61, "Zr127": 2.45}, "gap_eV": {"r²SCAN+rVV10": 3.53, "HSE06-D3(BJ)": 4.51}, "band_edges_from_the_vacuum_eV": {"r²SCAN+rVV10": {"highest_filled": -5.07, "lowest_empty": -1.55}, "HSE06-D3(BJ)": {"highest_filled": -5.68, "lowest_empty": -1.17}}, "dipole_e_Å": 0.47, "other_bonds_since_the_reactants": "Hf100–N156, Hf107–N147 and O109–Zr127 formed"}, {"state": "the leaving gas", "is": "a molecule of C₂H₇N", "lengths_Å": {"H118–N138": 1.01}, "bonded_neighbours_Å": {"H118": "N138 1.01", "N138": "H118 1.01, C139 1.45, C137 1.45"}, "bader_charges_e": {"H118": 0.34, "N138": -1.03}, "homo_lumo_gap_eV": {"r²SCAN+rVV10": 5.15, "HSE06-D3(BJ)": 5.6}}]}, "structures": {"about": "Positions in Å of the reacting groups and the atoms that hold them, with the vacuum along +z. The slab is periodic in its plane, so two bonded atoms may be printed a cell apart. The minima and saddles are r²SCAN+rVV10's.", "the path's start": "Hf92 7.74 5.36 14.49; Hf97 8.27 9.38 14.70; Hf100 10.76 6.84 15.00; Hf107 11.26 10.92 15.30; Hf108 5.03 7.17 15.06; O109 10.26 8.89 15.60; O115 6.69 6.32 16.08; H118 7.23 6.88 16.73; O121 8.40 10.08 16.70; H124 7.71 10.67 17.02; Zr127 9.75 8.81 17.81; C128 10.82 8.24 20.96; N129 10.05 8.76 19.86; C130 9.00 9.62 20.36; H131 11.30 9.04 21.54; H132 10.17 7.68 21.66; H133 11.59 7.55 20.62; H134 8.29 9.08 21.01; H135 8.40 10.06 19.54; H136 9.40 10.48 20.93; C137 6.48 8.48 18.20; N138 7.78 7.83 18.09; C139 7.78 6.75 19.08; H140 6.33 8.94 19.19; H141 6.34 9.24 17.43; H142 5.66 7.75 18.09; H143 8.76 6.30 19.18; H144 7.07 5.96 18.81; H145 7.49 7.12 20.08; C146 10.05 12.00 18.15; N147 10.86 10.87 17.65; C148 12.05 10.90 18.54; H149 9.13 12.13 17.60; H150 10.61 12.94 18.06; H151 9.82 11.88 19.21; H152 12.71 10.06 18.37; H153 12.62 11.82 18.39; H154 11.72 10.86 19.59; C155 12.19 7.56 17.77; N156 10.93 6.93 17.34; C157 10.80 5.67 18.07; H158 12.37 8.50 17.24; H159 12.20 7.75 18.85; H160 13.05 6.91 17.55; H161 9.85 5.19 17.83; H162 11.62 5.00 17.80; H163 10.85 5.83 19.16", "the saddle": "Hf92 7.72 5.38 14.52; Hf97 8.26 9.37 14.69; Hf100 10.76 6.83 14.99; Hf107 11.26 10.92 15.29; Hf108 5.05 7.16 15.07; O109 10.25 8.87 15.61; O115 6.71 6.36 16.07; H118 7.28 6.94 16.86; O121 8.34 10.01 16.72; H124 7.66 10.60 17.03; Zr127 9.74 8.77 17.78; C128 10.71 8.15 20.95; N129 9.98 8.68 19.83; C130 8.91 9.55 20.30; H131 11.17 8.95 21.55; H132 10.05 7.58 21.62; H133 11.51 7.49 20.62; H134 8.18 9.01 20.92; H135 8.34 9.99 19.46; H136 9.29 10.40 20.88; C137 6.44 8.37 18.19; N138 7.71 7.66 17.99; C139 7.74 6.59 19.00; H140 6.38 8.85 19.18; H141 6.28 9.12 17.42; H142 5.60 7.66 18.15; H143 8.69 6.07 19.00; H144 6.95 5.85 18.79; H145 7.57 6.99 20.01; C146 9.99 11.96 18.14; N147 10.82 10.84 17.66; C148 12.00 10.89 18.55; H149 9.07 12.08 17.58; H150 10.54 12.91 18.06; H151 9.75 11.84 19.20; H152 12.69 10.07 18.38; H153 12.56 11.82 18.41; H154 11.68 10.84 19.60; C155 12.16 7.58 17.78; N156 10.93 6.91 17.33; C157 10.83 5.64 18.06; H158 12.31 8.53 17.25; H159 12.17 7.75 18.86; H160 13.04 6.97 17.53; H161 9.92 5.11 17.79; H162 11.70 5.02 17.82; H163 10.83 5.80 19.15", "the path's end": "Hf92 7.68 5.41 14.57; Hf97 8.26 9.37 14.70; Hf100 10.76 6.82 14.98; Hf107 11.28 10.92 15.26; Hf108 5.08 7.14 15.09; O109 10.25 8.89 15.64; O115 6.66 6.32 16.03; H118 7.60 6.97 17.38; O121 8.28 9.87 16.80; H124 7.58 10.45 17.10; Zr127 9.83 8.82 17.79; C128 10.81 8.23 20.97; N129 10.07 8.74 19.85; C130 9.01 9.61 20.31; H131 11.27 9.04 21.56; H132 10.16 7.66 21.66; H133 11.61 7.56 20.65; H134 8.29 9.08 20.96; H135 8.43 10.03 19.48; H136 9.39 10.47 20.88; C137 6.46 8.24 18.37; N138 7.75 7.53 18.25; C139 7.83 6.57 19.36; H140 6.48 8.94 19.21; H141 6.25 8.78 17.45; H142 5.65 7.53 18.54; H143 8.79 6.07 19.37; H144 7.04 5.81 19.27; H145 7.70 7.09 20.31; C146 9.96 11.97 18.11; N147 10.83 10.87 17.65; C148 12.01 10.97 18.54; H149 9.03 12.04 17.55; H150 10.47 12.94 17.99; H151 9.73 11.87 19.18; H152 12.72 10.16 18.39; H153 12.55 11.91 18.36; H154 11.70 10.95 19.59; C155 12.17 7.59 17.78; N156 10.93 6.94 17.36; C157 10.81 5.67 18.09; H158 12.30 8.57 17.29; H159 12.23 7.71 18.87; H160 13.05 7.01 17.47; H161 9.87 5.18 17.85; H162 11.64 5.01 17.81; H163 10.87 5.82 19.17"}, "notes_on_the_results": {"doubts": ["What leaves is still bonded at the path's end (Zr127–N138), yet its leaving costs little or nothing. The surface's rearrangement afterwards probably hides that cost, so the desorption energy and the largest rise may be far too low."]}, "run_times": ["search for the step's paths with the learned potential PET-MAD and D3(BJ) (163 atoms): 7,647 s on 16 vCPUs (AMD EPYC).", "first guesses at the step's saddles with the learned potential PET-MAD and D3(BJ) (163 atoms): 864 s on 16 vCPUs (AMD EPYC).", "searches for saddles and their ends with a learned potential, and not DFT, 3 runs (163 atoms): 43 to 164 s each on one shared H100.", "turning groups about their bonds, with no energies: 3 s on 4 vCPUs (AMD EPYC).", "relaxations with a learned potential, and not DFT, 2 runs (153 to 163 atoms): 72 to 76 s each on one shared H100.", "checks of the proposed structures with the learned potential PET-MAD and D3(BJ), 2 runs (163 atoms): 76 to 694 s each on 8 vCPUs (AMD EPYC, Intel Xeon).", "r²SCAN+rVV10 relaxation in our DFT code, with the learned potential PET-MAD choosing the steps, 20 runs (126 to 163 atoms): 44 to 333 s each on 16 vCPUs (AMD EPYC, Intel Xeon).", "r²SCAN+rVV10 single point in our DFT code, with a search for lower electronic states, 25 runs (126 to 163 atoms): 99 to 289 s each on 16 vCPUs (AMD EPYC, Intel Xeon).", "r²SCAN+rVV10 relaxation of a molecule in our DFT code, with the learned potential PET-MAD choosing the steps (37 atoms): 56 s on 16 vCPUs (AMD EPYC).", "r²SCAN+rVV10 single point of a molecule in our DFT code, with a search for lower electronic states (37 atoms): 48 s on 16 vCPUs (AMD EPYC).", "r²SCAN+rVV10 search for saddles and their ends in our DFT code, with the learned potential PET-MAD choosing the steps, 2 runs (163 atoms): 740 to 1,988 s each on 16 vCPUs (AMD EPYC, Intel Xeon).", "search for the lowest product with the learned potential PET-MAD and D3(BJ) (163 atoms): 793 s on 16 vCPUs (AMD EPYC).", "r²SCAN+rVV10 relaxation of a molecule in our DFT code, with the learned potential PET-MAD choosing the steps, 3 runs (10 atoms): 26 to 29 s each on 8 vCPUs (AMD EPYC).", "r²SCAN+rVV10 single point of a molecule in our DFT code, with a search for lower electronic states, 3 runs (10 atoms): 21 to 25 s each on 8 vCPUs (AMD EPYC).", "rev-vdW-DF2 single point in our DFT code, with a search for lower electronic states, 3 runs (126 to 153 atoms): 54 to 72 s each on 16 vCPUs (AMD EPYC).", "RPBE single point in our DFT code, with a search for lower electronic states, 3 runs (126 to 153 atoms): 48 to 94 s each on 16 vCPUs (AMD EPYC, Intel Xeon).", "HSE06-D3(BJ) single point in our DFT code, with a search for lower electronic states, 3 runs (126 to 153 atoms): 18 to 24 s each on one H200.", "ωB97M-V single point in our DFT code, with a search for lower electronic states, 3 runs (126 to 153 atoms): 51 to 56 s each on one H200.", "rev-vdW-DF2 single point of a molecule in our DFT code, with a search for lower electronic states (37 atoms): 21 s on 16 vCPUs (AMD EPYC).", "RPBE single point of a molecule in our DFT code, with a search for lower electronic states (37 atoms): 14 s on 16 vCPUs (AMD EPYC).", "HSE06-D3(BJ) single point of a molecule in our DFT code, with a search for lower electronic states (37 atoms): 14 s on one H200.", "ωB97M-V single point of a molecule in our DFT code, with a search for lower electronic states (37 atoms): 23 s on one H200.", "rev-vdW-DF2 single point of a molecule in our DFT code, with a search for lower electronic states, 2 runs (10 atoms): 16 to 30 s each on 8 vCPUs (AMD EPYC).", "RPBE single point of a molecule in our DFT code, with a search for lower electronic states, 2 runs (10 atoms): 7 to 13 s each on 8 vCPUs (AMD EPYC).", "HSE06-D3(BJ) single point of a molecule in our DFT code, with a search for lower electronic states, 2 runs (10 atoms): 19 to 28 s each on 8 vCPUs (AMD EPYC).", "ωB97M-V single point of a molecule in our DFT code, with a search for lower electronic states, 2 runs (10 atoms): 49 to 91 s each on 8 vCPUs (AMD EPYC).", "rev-vdW-DF2 single points on 3 structures in our DFT code, with a search for lower electronic states (163 atoms): 293 s on 16 vCPUs (AMD EPYC).", "RPBE single points on 3 structures in our DFT code, with a search for lower electronic states (163 atoms): 162 s on 16 vCPUs (AMD EPYC).", "HSE06-D3(BJ) single points on 3 structures in our DFT code, with a search for lower electronic states (163 atoms): 70 s on one H200.", "ωB97M-V single points on 3 structures in our DFT code, with a search for lower electronic states (163 atoms): 152 s on one H200.", "r²SCAN+rVV10 force constants by finite differences in our DFT code, 10 runs (37 to 163 atoms): 457 to 1,780 s each on 16 vCPUs (AMD EPYC, Intel Xeon).", "r²SCAN+rVV10 force constants by finite differences in our DFT code, 2 runs (10 atoms): 170 to 305 s each on 8 vCPUs (AMD EPYC).", "rev-vdW-DF2 single points on 4 structures in our DFT code, with a search for lower electronic states (163 atoms): 400 s on 16 vCPUs (AMD EPYC).", "RPBE single points on 4 structures in our DFT code, with a search for lower electronic states (163 atoms): 335 s on 16 vCPUs (AMD EPYC).", "HSE06-D3(BJ) single points on 4 structures in our DFT code, with a search for lower electronic states (163 atoms): 103 s on one H200.", "ωB97M-V single points on 4 structures in our DFT code, with a search for lower electronic states (163 atoms): 188 s on one H200."]}